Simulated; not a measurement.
{"material": "amorphous SiO₂/largely crystalline HfO₂ with an oxide layer of 75% Ho and 25% U", "family": "dipole layers between amorphous silica and largely crystalline hafnia", "design": {"dopant": "U", "codopant": "Ho", "share": 75}, "added_cations_1e14_per_cm2": {"Ho": 5.44, "U": 1.81}, "method": "Learned potentials made this structure. NEP89 quenched the two films, and PET-MAD relaxed them, and then, with every mass set to 25 u, melted the middle of the stack at 5000 K, held it at 3200 K for 4.5 ps, cooled it to 1400 K in 9 ps and then to 100 K, and relaxed it. r²SCAN in our DFT code at 500 eV (PAW, Γ point, dipole correction) then relaxed it for up to 12 steps, towards 0.12 eV/Å. Atoms tagged 0 stayed where the potentials put them, and those tagged 2 moved as one body. The undoped stacks' and crystalline oxides' values were calculated beforehand in our DFT code, with the same PAW files. A threshold shift is the vacuum step of a blank, which is the same stack with a layer of HfO₂, less this stack's. The learned potential is poor for open 4f shells, so it melted Y in place of Ho, and only the DFT relaxation tells the two apart. There Ho is trivalent, with its 4f electrons held in the core, so their levels are left out of the gap.", "check_against_measurements": "This method missed its check: for six elements, differences between mean shifts were 0.32 V off, where 0.25 was allowed and predicting no change gives 0.44. That supports a large change's direction, and not its size. The other quantities are unchecked. No measured shift was compared for Ho. No measured shift was compared for U.", "limits": "There is no silicon channel, gate metal or fixed charge, and the layer was put at the interface by hand. The potentials have no explicit long-range electrostatics. PET-MAD's energies favour large dipoles more than r²SCAN's do, so it probably exaggerates differences between layers. The slab's free faces can set its gap. The melt's height is fixed by an assumed volume for each oxide, which the added thickness mostly repeats.", "note": "This is one small glass. Its step scatters from glass to glass by 0.6 to 1.2 V, depending on the layer, so only the mean of many is a prediction. A state's shares are as our DFT code divides it among the atoms, and another division would give other shares.", "caution": "Some of these results are doubtful; see the notes after them.", "zero_of_the_shifts": "The blank only adds HfO₂ to HfO₂, which should shift nothing, yet its vacuum step lies 0.26 ± 0.05 V from that of the stack with no layer, for an unknown cause. So the zero of these shifts is unsure by about that much, and those from the blank were mostly more negative than the measured ones. This layer's mean shift is negative from the blank and positive from the stack with no layer, so the calculation doesn't show which way it moves a threshold.", "threshold_shift_of_all_cells_V": {"mean": -0.225, "standard_error": 0.073, "cells": 126, "mean_from_the_stack_with_no_layer": 0.042}, "r2SCAN": {"vacuum_step_hafnia_less_silica_eV": -0.718, "slab_gap_eV": 2.143, "highest_filled_state_shares": {"Si": 0.0, "O": 0.95, "Hf": 0.04, "Ho": 0.01, "U": 0.0}, "lowest_empty_state_shares": {"Si": 0.0, "O": 0.09, "Hf": 0.0, "Ho": 0.0, "U": 0.91}, "threshold_shift_V": -1.364, "largest_force_left_eV_per_angstrom": 0.083, "dopants": {"Ho": {"effective_coordination_number": 5.38, "oxygen_bond_angstrom": 2.256, "share_of_its_oxygens_on_Si": 0.32, "share_of_its_oxygens_on_Hf": 0.48}, "U": {"effective_coordination_number": 3.87, "oxygen_bond_angstrom": 1.943, "share_of_its_oxygens_on_Si": 0.22, "share_of_its_oxygens_on_Hf": 0.11}}, "Si_O_Si_bridges": 44, "oxygens_on_one_Si": 8, "O_O_bonds": 0}, "structure_from_the_learned_potentials": {"cell_angstrom": [10.5, 10.5, 29.0], "elements": "Si Si Si O O Si O Si O O O O O Si O Si O Si O O O Si O O Si O O O O O Si Si Si O Si Si O Si O O O O Si O Si O O O O O Si Si O O O Si Si O O O Si O O Si O O O O O O O O Hf O O O Hf O O O O O O O O O O O Hf Hf O O O O Hf O Hf Hf Hf Hf Hf O O O O Hf O Hf O Hf Hf O O O O Hf O O Hf O Hf Hf Hf O O Hf Hf O Hf Hf O O O O Hf O O O O O O O O O O O Ho O O O O O Ho Ho O O O Ho O O Ho O U O Ho U O", "tags": "10000010011110101010001000001111110011000001101000111111111011110110100012221221221222211111122111212121121212221121112221122111221221211122122111111111111111111111111", "positions_angstrom": [[4.611, 7.772, 11.247], [4.351, 6.326, 8.632], [2.448, 8.462, 7.783], [2.838, 4.144, 5.943], [7.627, 9.33, 5.085], [5.653, 1.527, 7.532], [5.247, 0.656, 8.829], [7.677, 0.293, 5.779], [6.146, 0.677, 6.213], [10.025, 1.279, 11.786], [2.871, 10.141, 18.131], [4.203, 6.537, 10.263], [7.051, 9.086, 14.059], [7.079, 5.138, 5.885], [8.406, 5.167, 11.953], [1.261, 4.443, 6.192], [2.656, 3.386, 9.606], [0.442, 7.311, 6.133], [4.324, 9.206, 10.529], [1.574, 8.473, 6.399], [0.241, 3.421, 5.391], [9.214, 2.897, 5.708], [0.216, 3.516, 10.346], [8.537, 1.519, 5.049], [8.112, 7.9, 5.715], [5.745, 7.101, 8.473], [7.882, 7.853, 7.336], [10.353, 6.924, 7.584], [10.427, 3.555, 13.028], [6.134, 8.006, 11.833], [0.516, 7.005, 9.142], [8.516, 1.171, 11.214], [8.665, 6.557, 11.161], [8.767, 8.315, 16.454], [7.291, 6.694, 8.325], [4.309, 4.074, 6.621], [6.036, 4.274, 12.727], [7.385, 8.894, 12.49], [3.362, 9.729, 8.131], [4.557, 2.524, 6.933], [8.149, 4.062, 5.323], [8.451, 0.153, 7.197], [8.473, 1.536, 8.066], [7.775, 10.28, 11.715], [4.021, 10.345, 9.44], [7.405, 5.312, 7.477], [1.418, 8.348, 9.046], [3.285, 7.091, 7.697], [7.002, 2.208, 8.135], [9.685, 7.836, 5.281], [7.626, 3.88, 12.675], [0.349, 2.693, 11.801], [10.019, 7.01, 10.4], [8.018, 3.69, 14.232], [7.75, 2.513, 11.754], [4.81, 2.296, 15.613], [3.032, 2.356, 10.786], [8.765, 1.157, 9.606], [1.914, 2.24, 11.943], [4.376, 4.826, 8.056], [4.611, 3.514, 12.909], [7.7, 6.546, 9.862], [4.586, 3.93, 16.02], [1.305, 4.24, 9.375], [0.984, 4.418, 7.812], [3.054, 0.845, 10.225], [1.32, 9.289, 12.031], [9.368, 2.627, 7.306], [8.546, 7.726, 12.327], [7.318, 6.586, 5.15], [1.026, 5.926, 5.555], [5.529, 4.662, 5.695], [1.496, 9.961, 19.799], [3.877, 6.535, 22.129], [6.364, 1.289, 23.888], [3.877, 10.035, 22.131], [6.704, 3.052, 19.86], [6.407, 6.536, 21.931], [1.16, 6.531, 21.952], [5.238, 4.769, 20.266], [6.364, 4.787, 23.885], [3.565, 1.282, 23.949], [5.315, 1.274, 20.313], [8.804, 8.283, 23.951], [1.119, 4.782, 23.908], [6.364, 8.292, 23.881], [9.134, 3.028, 22.137], [3.468, 4.554, 13.351], [6.78, 10.091, 19.831], [4.289, 8.493, 18.276], [5.279, 8.396, 20.131], [7.854, 1.329, 20.049], [4.82, 6.498, 18.377], [6.406, 10.042, 21.927], [2.416, 6.533, 23.532], [5.258, 8.531, 16.445], [1.224, 6.522, 19.835], [9.152, 4.809, 18.592], [10.252, 1.28, 22.432], [9.325, 1.451, 18.45], [7.657, 10.034, 23.516], [2.518, 8.048, 19.427], [1.161, 10.034, 21.951], [5.291, 3.053, 18.389], [2.509, 4.874, 19.965], [2.416, 3.031, 23.531], [5.496, 10.254, 18.274], [10.249, 4.78, 22.434], [8.083, 10.265, 18.098], [7.657, 6.533, 23.518], [2.416, 10.033, 23.532], [9.133, 10.031, 22.135], [0.083, 8.355, 20.29], [2.585, 1.195, 20.134], [6.409, 3.032, 21.929], [1.39, 3.02, 19.866], [4.245, 9.843, 14.039], [7.775, 8.201, 19.615], [7.657, 3.03, 23.518], [3.564, 8.283, 23.948], [4.995, 4.785, 22.412], [3.888, 4.638, 18.504], [6.483, 6.424, 19.704], [1.161, 3.027, 21.949], [3.88, 3.034, 22.133], [9.332, 8.499, 18.335], [4.052, 1.328, 18.668], [0.003, 4.816, 20.318], [4.994, 8.286, 22.41], [4.996, 1.285, 22.412], [7.975, 3.052, 18.167], [1.12, 8.284, 23.909], [8.803, 4.78, 23.949], [10.258, 6.617, 18.387], [10.25, 8.283, 22.434], [7.816, 4.771, 20.19], [0.213, 10.089, 18.218], [3.829, 1.338, 16.454], [1.12, 1.284, 23.909], [8.806, 1.279, 23.95], [2.721, 2.863, 18.317], [9.134, 6.532, 22.139], [3.563, 4.784, 23.947], [2.436, 5.431, 17.329], [3.744, 7.701, 12.593], [4.596, 2.28, 13.99], [10.051, 3.349, 15.125], [0.569, 5.565, 14.892], [4.411, 2.788, 11.458], [9.937, 1.51, 16.457], [7.37, 5.82, 18.017], [9.082, 4.818, 16.462], [1.59, 0.892, 16.46], [6.917, 4.259, 16.273], [1.512, 5.817, 9.663], [0.053, 1.268, 20.203], [1.596, 10.258, 14.682], [8.961, 6.619, 15.167], [6.865, 6.147, 15.056], [6.34, 1.827, 15.924], [6.841, 10.05, 16.219], [1.768, 3.111, 15.511], [2.51, 4.989, 15.284], [0.015, 3.178, 18.424], [5.278, 7.498, 14.501], [2.676, 9.666, 13.115], [3.307, 6.744, 15.14]]}, "structure_after_r2SCAN": {"cell_angstrom": [10.5, 10.5, 29.0], "elements": "Si Si Si O O Si O Si O O O O O Si O Si O Si O O O Si O O Si O O O O O Si Si Si O Si Si O Si O O O O Si O Si O O O O O Si Si O O O Si Si O O O Si O O Si O O O O O O O O Hf O O O Hf O O O O O O O O O O O Hf Hf O O O O Hf O Hf Hf Hf Hf Hf O O O O Hf O Hf O Hf Hf O O O O Hf O O Hf O Hf Hf Hf O O Hf Hf O Hf Hf O O O O Hf O O O O O O O O O O O Ho O O O O O Ho Ho O O O Ho O O Ho O U O Ho U O", "tags": "10000010011110101010001000001111110011000001101000111111111011110110100012221221221222211111122111212121121212221121112221122111221221211122122111111111111111111111111", "positions_angstrom": [[4.619, 7.759, 11.225], [4.351, 6.326, 8.632], [2.448, 8.462, 7.783], [2.838, 4.144, 5.943], [7.627, 9.33, 5.085], [5.653, 1.527, 7.532], [5.256, 0.663, 8.825], [7.677, 0.293, 5.779], [6.146, 0.677, 6.213], [10.059, 1.296, 11.785], [2.965, 10.579, 17.862], [4.219, 6.505, 10.266], [7.106, 9.324, 13.932], [7.079, 5.138, 5.885], [8.54, 5.238, 11.886], [1.261, 4.443, 6.192], [2.606, 3.28, 9.49], [0.442, 7.311, 6.133], [4.382, 9.159, 10.437], [1.574, 8.473, 6.399], [0.241, 3.421, 5.391], [9.214, 2.897, 5.708], [0.214, 3.499, 10.324], [8.537, 1.519, 5.049], [8.112, 7.9, 5.715], [5.745, 7.101, 8.473], [7.882, 7.853, 7.336], [10.353, 6.924, 7.584], [10.46, 3.622, 12.964], [6.13, 8.053, 11.848], [0.54, 7.0, 9.132], [8.561, 1.236, 11.18], [8.71, 6.637, 11.131], [8.816, 8.705, 16.197], [7.291, 6.694, 8.325], [4.309, 4.074, 6.621], [6.131, 4.459, 12.467], [7.399, 9.002, 12.39], [3.362, 9.729, 8.131], [4.557, 2.524, 6.933], [8.149, 4.062, 5.323], [8.451, 0.153, 7.197], [8.473, 1.536, 8.066], [7.771, 10.342, 11.554], [4.05, 10.332, 9.424], [7.405, 5.312, 7.477], [1.442, 8.34, 9.049], [3.285, 7.091, 7.697], [7.002, 2.208, 8.135], [9.685, 7.836, 5.281], [7.691, 3.995, 12.584], [0.381, 2.711, 11.783], [10.052, 7.09, 10.382], [8.028, 3.876, 14.15], [7.82, 2.588, 11.717], [4.896, 2.637, 15.366], [3.065, 2.376, 10.737], [8.838, 1.209, 9.584], [1.959, 2.261, 11.911], [4.376, 4.826, 8.056], [4.683, 3.758, 12.671], [7.721, 6.616, 9.855], [4.684, 4.281, 15.7], [1.297, 4.219, 9.36], [0.984, 4.418, 7.812], [3.14, 0.799, 10.333], [1.216, 9.322, 11.952], [9.368, 2.627, 7.306], [8.56, 7.819, 12.29], [7.318, 6.586, 5.15], [1.026, 5.926, 5.555], [5.529, 4.662, 5.695], [1.598, 10.418, 19.507], [4.0, 7.006, 21.824], [6.487, 1.76, 23.584], [4.0, 10.506, 21.826], [6.814, 3.517, 19.559], [6.53, 7.007, 21.627], [1.283, 7.002, 21.648], [5.352, 5.22, 19.972], [6.486, 5.258, 23.581], [3.688, 1.753, 23.644], [5.431, 1.744, 19.999], [8.927, 8.754, 23.647], [1.242, 5.253, 23.604], [6.487, 8.763, 23.577], [9.257, 3.5, 21.832], [3.558, 4.825, 13.073], [6.887, 10.557, 19.54], [4.372, 8.948, 18.022], [5.384, 8.868, 19.85], [7.966, 1.792, 19.754], [4.896, 6.965, 18.112], [6.529, 10.514, 21.623], [2.539, 7.004, 23.227], [5.298, 8.966, 16.178], [1.325, 6.977, 19.54], [9.251, 5.272, 18.302], [10.374, 1.751, 22.127], [9.432, 1.896, 18.166], [7.78, 10.505, 23.212], [2.617, 8.498, 19.154], [1.284, 10.505, 21.646], [5.415, 3.527, 18.071], [2.62, 5.353, 19.696], [2.539, 3.502, 23.227], [5.604, 10.691, 17.979], [10.372, 5.251, 22.13], [8.198, 10.706, 17.825], [7.78, 7.004, 23.214], [2.539, 10.504, 23.228], [9.256, 10.502, 21.83], [0.182, 8.82, 19.984], [2.689, 1.647, 19.839], [6.532, 3.503, 21.624], [1.489, 3.493, 19.558], [4.291, 10.158, 13.571], [7.87, 8.644, 19.316], [7.78, 3.501, 23.213], [3.687, 8.754, 23.643], [5.118, 5.256, 22.108], [3.993, 5.104, 18.25], [6.582, 6.887, 19.417], [1.284, 3.498, 21.645], [4.003, 3.505, 21.828], [9.436, 8.948, 18.053], [4.146, 1.783, 18.376], [0.116, 5.269, 20.006], [5.117, 8.758, 22.106], [5.12, 1.756, 22.107], [8.087, 3.501, 17.863], [1.243, 8.755, 23.604], [8.926, 5.251, 23.645], [10.35, 7.069, 18.093], [10.373, 8.754, 22.129], [7.936, 5.234, 19.903], [0.332, 10.518, 17.908], [3.86, 1.744, 16.205], [1.244, 1.755, 23.604], [8.93, 1.75, 23.646], [2.856, 3.343, 18.076], [9.257, 7.003, 21.835], [3.686, 5.255, 23.642], [2.516, 5.82, 17.054], [3.691, 7.816, 12.516], [4.697, 2.544, 13.756], [10.109, 3.742, 15.039], [0.632, 5.904, 14.643], [4.444, 2.956, 11.262], [10.046, 1.875, 16.189], [7.413, 6.232, 17.737], [9.122, 5.303, 16.19], [1.669, 1.192, 16.156], [6.968, 4.646, 16.065], [1.514, 5.794, 9.671], [0.165, 1.732, 19.884], [1.72, 10.446, 14.476], [8.994, 7.034, 14.894], [6.916, 6.48, 14.812], [6.391, 2.119, 15.726], [6.923, 10.429, 16.001], [1.824, 3.462, 15.281], [2.575, 5.313, 15.019], [0.12, 3.648, 18.088], [5.328, 7.832, 14.349], [2.676, 9.875, 12.786], [3.395, 7.041, 14.959]]}, "notes_on_the_results": {"known_limit": "Where our DFT code holds a lanthanide's 4f shell in the core, it uses pslibrary's PAW files with an added f projector. That projector was set by agreement with VASP, so a repeat in VASP isn't wholly independent. "}, "run_times": ["melt and quench of 2 cells with the learned potential PET-MAD, 64 runs (167 atoms): 2,405 to 5,706 s each on 4 vCPUs (AMD EPYC, Intel Xeon).", "r²SCAN relaxation in our DFT code, 128 runs (167 atoms): 357 to 2,439 s each on 16 vCPUs (AMD EPYC, Intel Xeon).", "HSE06 single point in our DFT code, 4 runs (167 atoms): 671 to 1,507 s each on 16 vCPUs (AMD EPYC, Intel Xeon)."]}